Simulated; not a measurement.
{"formula": "Ba2ZnSb2", "space_group": "Ibam", "property": "self-trapping of a carrier as a small polaron", "of": {"carrier": "hole"}, "method": {"name": "r²SCAN+rVV10 supercell at one k-point, searched from several distortions in PBEsol, with the carrier's self-interaction avoided by taking its energy from an orbital of the distorted, neutral cell and its forces from a run with a twentieth of it", "program": "VASP 6.6.1, with our DFT code for the permittivities", "known_error": "In 34 cases in oxides and halides, of which only three were free holes, it agreed with measurement on whether a carrier traps itself."}, "notes": ["A starting distortion around a single atom was calculated for Sb, and for no other element.", "The values leave out spin–orbit coupling.", "The remaining notes are on the crystal's structure and ground state.", "Without spin–orbit coupling, a narrow gap in r²SCAN+rVV10 of a compound of Sb, Te, Hg or Tl can be too wide as well as too narrow.", "With spin–orbit coupling a gap in r²SCAN+rVV10 is usually too narrow, so it needn't be nearer the real one than the gap without."], "structure": {"cell": {"a": 7.197, "b": 14.161, "c": 6.966}, "sites": [["Ba", "8j", 0.2038, 0.3632, 0], ["Zn", "4a", 0, 0, 0.25], ["Sb", "8j", 0.2054, 0.1104, 0]], "relaxed_in": "r²SCAN+rVV10", "starting_structure": "a measured one from the Crystallography Open Database"}, "values": {"trapping_energy_eV": 0.0}, "ground_state": {"method": "r²SCAN+rVV10", "program": "our DFT code", "energy_above_hull_meV_per_atom": 0, "magnetic_order": "none"}, "notes_on_the_results": {"notes": ["The supercell has 50 atoms, and its images lie 13.1 Å apart. In that cell, at one mean-value k-point, away from Γ, VASP relaxed one starting distortion with PBEsol, in which it never bound the hole, and then that one with r²SCAN+rVV10. In r²SCAN+rVV10, at that k-point, the undistorted cell's highest filled orbital is 83% on Sb, 10% on Ba and 7% on Zn, counting only what lies within spheres about the atoms.", "No self-trapped hole was found. From the likeliest starting structure it spread too far to count as localised in both functionals, even when the forces that it exerts on the atoms were artificially increased. So the trapping energy is given as 0. A large polaron, wider than the cell, isn't ruled out."]}, "run_times": {"this_property": ["Our DFT code, r²SCAN single point, 2 runs (10 atoms): 12 s (32 k-points) and 15 s (128 k-points) on 4 vCPUs (AMD EPYC).", "Our DFT code, r²SCAN single point with band energies (10 atoms, 72 k-points, bands at 80 k-points): 10 s on 16 vCPUs (AMD EPYC).", "Our DFT code, r²SCAN single point with band energies (10 atoms, 72 k-points, bands at 22 k-points): 18 s on 4 vCPUs (AMD EPYC).", "Our DFT code, r²SCAN DFPT Γ-point phonons, permittivity and Born charges with their ground state (10 atoms, 128 k-points, further k-points of its own for the field's response): 8.3 min on 4 vCPUs (Intel Xeon 6975P-C)."]}}